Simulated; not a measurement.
{"formula": "LaPt2B", "space_group": "P6_222", "property": "electron–phonon coupling and superconductivity", "method": {"name": "Harmonic phonons and their coupling to the electrons by linear response in PBEsol, with spin–orbit coupling, and then the isotropic Eliashberg equations, with an assumed μ* of 0.13, the conventional value (arXiv:cond-mat/9604124), which we take at the phonons' root mean square energy", "program": "dft", "known_error": "In our tests on 11 heavy superconductors it gave 0.4 to 3.4 times the measured transition temperatures, and typically 0.8 times."}, "notes": ["The mesh of phonons stands for a supercell 11 Å wide. The electrons' smearing of 0.4 eV, with which the phonons were calculated, can hide a weak charge-density wave. For the sums over the Fermi surface, the phonons and their coupling were interpolated onto a much denser mesh.", "A transition temperature of zero means that none was found down to 0.1 K.", "It's in PBEsol since we don't run r²SCAN's linear response with spin–orbit coupling."], "caution": "Some of these results are doubtful; see the notes after them.", "values": {"electron_phonon_coupling_lambda": 0.34, "lambda_by_the_element_that_moves": {"La": 0.08, "Pt": 0.22, "B": 0.04}, "three_lowest_branches_share_of_lambda_percent": 22, "most_strongly_coupled_share_of_the_zone_that_gives_half_of_lambda_percent": 36, "superconducting_temperature_K": 0.0, "superconducting_temperature_at_other_mu_star_K": {"0.10": 0.15, "0.16": 0}, "superconducting_temperature_anisotropic_K": 0.0, "sommerfeld_coefficient_with_phonon_enhancement_mJ_per_K2_per_mol_of_formula_units": 3.9, "states_of_both_spins_at_fermi_level_per_eV_per_atom": 0.31, "plasma_energy_eV": 2.5, "root_mean_square_fermi_speed_1e6_m_per_s": 0.37, "coupling_weighted_logarithmic_mean_phonon_energy_meV": 11, "coupling_weighted_root_mean_square_phonon_energy_meV": 24, "lambda_times_mean_square_phonon_energy_meV2": 190, "phonon_energy_below_which_half_of_lambda_lies_meV": 10, "highest_phonon_energy_meV": 80}, "structure": {"cell": {"a": 5.553, "c": 7.978}, "sites": [["La", "3c", 0.5, 0, 0], ["Pt", "6i", 0.1544, 0.3088, 0], ["B", "3d", 0.5, 0, 0.5]], "relaxed_in": "r²SCAN", "starting_structure": "a measured one from the Crystallography Open Database"}, "ground_state": {"method": "r²SCAN", "program": "dft", "energy_above_hull_meV_per_atom": 0, "magnetic_order": "none"}, "notes_on_the_results": {"notes": ["The values aren't for the structure given, but for the one to which it relaxes again in PBEsol without spin–orbit coupling, where its volume is 3.1% smaller.", "With an eighth of the points on the mesh for the Fermi surface, λ comes out within 1%. The full mesh's density of states is within 3% of the converged one. The phonons' own mesh wasn't refined."]}, "run_times": {"this_property": ["PBEsol single point, 2 runs (12 atoms): 11 s (48 k-points) and 28 s (567 k-points) on 4 vCPUs (Intel Xeon).", "PBEsol relaxation (12 atoms, 245 k-points, 6 steps): 42 s on 4 vCPUs (Intel Xeon).", "PBEsol+SOC DFPT electron–phonon coupling with its ground state, Boltzmann resistivity and Eliashberg equations (12 atoms, 6×6×6 k-mesh, 2×2×2 q-mesh, 16×16×16 fine k- and q-mesh): 78 min on 60 vCPUs (Intel Xeon).", "Together these used 78 vCPU-hours."]}}